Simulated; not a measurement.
{"formula": "SbP4O12", "space_group": "P-1", "property": "spin–orbit splittings at the band edges", "method": {"name": "r²SCAN with spin–orbit coupling", "program": "dft", "known_error": "In our tests on 11 semiconductors with no atom heavier than tellurium, r²SCAN's split-off energies were typically 5% under the measured ones (in Carrier and Wei, arXiv:cond-mat/0403409), while its gaps are usually too narrow, and its spin splittings have had only one test against measurement (Sakano et al., arXiv:1205.3005)."}, "notes": ["The bands, and so the gap, were made self-consistent with spin–orbit coupling, with no atom moved.", "The crystal has an inversion, which with time reversal keeps every level twofold, so no band's spins are split.", "Coordinates of k are in the reciprocal axes of the conventional cell.", "The remaining notes are on the crystal's structure and ground state.", "The gap in r²SCAN is typically 20 to 30% too narrow, by our tests."], "caution": "The crystal's structure or ground state is in some doubt; see the notes after the results.", "values": {"r²SCAN_gap_without_the_coupling_eV": 2.7, "r²SCAN_gap_with_the_coupling_eV": 2.7, "valence_top_at": "near k = (0.08, 0.33, −0.58)", "conduction_bottom_at": "zone-boundary point k = (0, 0.5, 0)", "valence_spin_splitting_meV": 0, "valence_spin_splitting_coefficient_α_eV_Å": 0, "conduction_spin_splitting_meV": 0, "conduction_spin_splitting_coefficient_α_eV_Å": 0}, "structure": {"cell": {"a": 7.101, "b": 7.734, "c": 9.941, "alpha": 94.49, "beta": 108.07, "gamma": 112.7}, "sites": [["Sb", "1a", 0, 0, 0], ["Sb", "1g", 0, 0.5, 0.5], ["P", "2i", -0.0284, 0.3405, 0.8041], ["P", "2i", 0.28, 0.7133, 0.0077], ["P", "2i", 0.2883, 0.2581, 0.5401], ["P", "2i", 0.4825, 0.3264, 0.3158], ["O", "2i", -0.027, 0.1494, 0.8088], ["O", "2i", 0.0914, 0.6283, 0.3522], ["O", "2i", 0.1222, 0.7916, 0.9309], ["O", "2i", 0.1087, 0.3162, 0.4515], ["O", "2i", 0.2013, 0.6327, 0.1401], ["O", "2i", 0.2368, 0.1054, 0.6159], ["O", "2i", 0.2027, 0.5055, 0.9012], ["O", "2i", 0.2889, 0.6696, 0.6503], ["O", "2i", 0.3296, 0.2346, 0.1657], ["O", "2i", 0.3939, 0.2193, 0.4276], ["O", "2i", 0.4862, 0.4607, 0.6431], ["O", "2i", 0.5173, 0.8151, 0.061]], "relaxed_in": "r²SCAN", "starting_structure": "a calculated one from the Materials Project"}, "ground_state": {"method": "r²SCAN", "program": "dft", "energy_above_hull_meV_per_atom": 48, "magnetic_order": "none"}, "notes_on_the_results": {"notes": ["Without the coupling, neither edge is a threefold level that lies clear of the other bands, so no split-off energy is given.", "The remaining notes are on the crystal's structure and ground state.", "The crystal's relaxation moved far from the starting structure.", "Another structure of this formula, one from the Materials Project in space group C2/c, lies 6 meV per atom below the crystal."]}, "run_times": {"this_property": ["r²SCAN+SOC single point with band energies (34 atoms, 24 k-points, with a search for the band edges over many further k-points): 36 s on 16 vCPUs (AMD EPYC)."]}}